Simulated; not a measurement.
{"formula": "MgZrAu2", "space_group": "P4/mmm", "property": "magnetic ground state among collinear orders", "method": {"name": "r²SCAN", "program": "dft", "known_error": "On metals with no moment on V to Ni or in an f shell in our tests, it told rightly whether a magnet has a net moment or is an antiferromagnet in 4 of 7, gave moments to 7 of 18 that have no magnetic order, and made weak magnets' moments several times too large. Its competing phases and elements may have used any of our builds. Put on one zero, their energies agreed within 0.13 meV per atom in nine of ten, but about one magnetic run in fifty ended in another state."}, "notes": ["The moments are spins alone, and a site's is that within a sphere whose radius is about 0.4 of its atom's shortest bond.", "The values with spin–orbit coupling rest on a further run, with no atom moved and the spins started along c. All the others leave it out.", "The polarisation is averaged over about 0.1 eV.", "r²SCAN can give a metal moments that are too large, or that the real one lacks, and can choose the wrong order."], "caution": "Some of these results are doubtful; see the notes after them.", "values": {"magnetic_order": "ferromagnetic", "kind_of_order_is_decided_in_this_method": false, "net_moment_μB_per_formula_unit": 0.73, "magnetisation_T": 0.11, "site_moments_μB": {"Zr": 0.46}, "spin_polarisation_at_fermi_level_percent": 23, "with_spin_orbit": {"sizes_of_spin_moments_μB": {"Zr": 0.45}, "net_spin_moment_μB_per_formula_unit": 0.72}, "without_it_on_the_same_k_points": {"sizes_of_spin_moments_μB": {"Zr": 0.46}, "net_spin_moment_μB_per_formula_unit": 0.73}, "list_of_orders": [{"order": "parallel spins", "energy_meV_per_magnetic_atom": 0}, {"order": "spins opposed in none of the Zr–Zr pairs at 3.21 Å, none at 4.54 Å and all at 7.23 Å", "energy_meV_per_magnetic_atom": 3.0}, {"order": "spins opposed in half of the Zr–Zr pairs at 3.21 Å, half at 4.54 Å and none at 7.23 Å (0.4 μB on Zr)", "energy_meV_per_magnetic_atom": 11.7}, {"order": "spins opposed in 1/4 of the Zr–Zr pairs at 3.21 Å, half at 4.54 Å and none at 7.23 Å", "energy_meV_per_magnetic_atom": 11.8}]}, "structure": {"cell": {"a": 3.209, "c": 7.237}, "sites": [["Mg", "1a", 0, 0, 0], ["Zr", "1b", 0, 0, 0.5], ["Au", "2h", 0.5, 0.5, 0.2361]], "relaxed_in": "r²SCAN", "starting_structure": "a calculated one from the Open Quantum Materials Database"}, "ground_state": {"method": "r²SCAN", "program": "dft", "energy_above_hull_meV_per_atom": 50}, "notes_on_the_results": {"notes": ["By their coarse meshes of k-points, the list's energies can be several meV off.", "The crystal lies 50 meV per atom above another structure of this formula, one from the Materials Project in space group Fm-3m.", "The magnetic order is undecided, since the lowest states are too close to rank with confidence. One of them has opposed spins and no net moment, and the values are for another.", "This is the lowest state found from nine collinear starts. The list's distances and energies, per Zr, are from rougher runs with fewer k-points, on the structure relaxed from parallel spins. With the full k-points, and relaxed only where that promised a gain, the best other state lies 3.6 meV per Zr higher. The list leaves out further states, from +26 up."]}}